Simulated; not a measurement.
{"material": "ZrZn on GaN(0001)", "family": "contacts to nitride semiconductors", "design": {"semiconductor": "GaN", "face": "(0001)", "contact": "ZrZn"}, "name": "ZrZn on GaN(0001)", "semiconductor": "GaN", "semiconductor_face": "(0001)", "contact": "ZrZn", "contact_structure": "relaxed from COD 1540230", "contact_space_group": "Pm-3m", "spin": "none, so any magnetic order is left out", "terminating_element": null, "segregated_element": null, "method": "Periodic cells of alternating semiconductor and contact, each with two interfaces and its own orientation of the contact, which takes the strain. The learned potential PET-MAD chose each cell's endings and arrangement. Our DFT code then relaxed all but the semiconductor's middle in r²SCAN (PAW, 480 eV). A barrier joins r²SCAN's Fermi level to the bulk's HSE06 band edges through the electrostatic potential in that middle, with spin–orbit coupling in the valence edge. It is the named face's, and the interface energy is the mean of that face's and the opposite one's. The interface energy is against the bulk semiconductor and the strained contact, whose strain energy is the learned potential's, at the chemical potentials given, which are in the middle of any range that is left free, and against the pure element for any added atoms. That with no reservoir has each cell at the potentials that favour it least, of those that the two crystals allow. A relaxation has settled once its forces are under 0.12 eV/Å and the next step promises under 0.03 eV, or once they are under 0.35 eV/Å and two steps have gained under 0.03 eV.", "check_against_measurements": {"summary": "This method failed its comparison with measurements on such contacts. Against published electron barriers of 13 contacts on GaN and AlN, it was 1.16 eV off (root mean square), though studies of n-type and p-type layers differ by more than that among themselves. Within one study, the difference between two contacts was 1.00 eV off, which is worse than the 0.42 eV of predicting none. AlGaN₂, BN, most compounds and interface energies are unchecked. That comparison came before the search was made to favour stoichiometric faces, and a rerun of most of its cases was still worse than predicting none. The calculated gaps of GaN and AlN are 3.15 and 5.61 eV, against a measured 3.43 (Liu et al., MRS Proceedings) and 6.02 (Physical Review B 82, 075208, 2010). So these values are this method's, and aren't known to be a real contact's.", "properties": {}}, "notes": ["on this polar face the barrier is rough, as the potential's slope in the semiconductor's middle is followed in a straight line to the face", "every interface is clean and at 0 K; the search lets the outer 3 to 4 Å of each crystal mix, which for a reactive metal can take up most or all of the contact, as that may be only 11 Å thick", "the search is short and can miss the lowest arrangement, and the barriers have no image lowering or band bending", "the k-mesh is shifted to leave out the zone's centre, so states at a band's very edge aren't sampled; a negative barrier means that the Fermi level lies in the band, and its size is rough", "VASP supplied the band edges' small steps from the k-mesh to the true extrema, and the spin–orbit shift", "in choosing the cells, any more or less N than a stoichiometric face has was priced at whichever end of the semiconductor's range of chemical potentials favours it least", "the search could add or remove outer atoms, so the element that meets the contact needn't be the one that usually ends this face"], "caution": "Some of these results are doubtful; see the notes after them.", "electron_barrier_eV": 0.76, "hole_barrier_eV": 2.39, "hse06_band_gap_eV": 3.15, "interface_energy_J_per_m2": 0.02, "interface_energy_with_no_reservoir_J_per_m2": 0.64, "values_are": "means over the cells", "cells_without_a_result": 0, "barrier_standard_error_eV": 0.68, "barrier_standard_error_is": "from these cells' scatter", "chemical_potentials_against_the_elements_eV": {"Ga": -0.65, "N": -0.65, "Zr": -0.33, "Zn": -0.33}, "cells": [{"contact_face": "(110)", "contact_strains_percent": [4.9, -6.0], "area_angstrom2": 61.6, "formula": "Ga57N62Zn21Zr25", "electron_barrier_eV": 1.44, "hole_barrier_eV": 1.71, "interface_energy_J_per_m2": -0.19, "rough_electron_barrier_at_the_opposite_face_eV": -0.02, "k_mesh": [6, 2, 1], "largest_force_eV_per_angstrom": 0.105, "relaxation_settled": true, "thickest_mixed_layer_angstrom": 3.3, "contact_atoms": 46, "contact_atoms_over_3.6_angstrom_from_the_semiconductors": 14, "structure_from_the_learned_potential": {"lattice_angstrom": [[0.0, 5.523, 0.0], [-11.159, -2.761, 0.0], [-1.215, -0.305, 36.434]], "species": ["Zn", "Zn", "Zr", "Zr", "Zr", "Zr", "Zn", "Zn", "Zn", "Ga", "Zn", "N", "Zn", "Zr", "Zr", "Zr", "Zr", "N", "N", "N", "N", "N", "N", "N", "Zr", "Ga", "Ga", "Ga", "Ga", "Ga", "Ga", "N", "N", "N", "N", "N", "N", "N", "Ga", "Ga", "Ga", "Ga", "Ga", "Ga", "Ga", "N", "N", "N", "N", "N", "N", "N", "Ga", "Ga", "Ga", "Ga", "Ga", "Ga", "Ga", "N", "N", "N", "N", "N", "N", "N", "Ga", "Ga", "Ga", "Ga", "Ga", "Ga", "Ga", "N", "N", "N", "N", "N", "N", "N", "Ga", "Ga", "Ga", "Ga", "Ga", "Ga", "Ga", "N", "N", "N", "N", "N", "N", "N", "Ga", "Ga", "Ga", "Ga", "Ga", "Ga", "Ga", "N", "N", "N", "N", "N", "N", "N", "Ga", "Ga", "Ga", "Ga", "Ga", "Ga", "Ga", "Ga", "Ga", "N", "N", "Ga", "N", "Ga", "N", "N", "Ga", "N", "N", "Ga", "Ga", "Zr", "N", "N", "N", "Zr", "Zr", "Zr", "N", "N", "Zn", "Zn", "Zr", "Zr", "Zr", "Zn", "Zn", "Zn", "Zr", "Ga", "Zn", "Zr", "Zr", "Zr", "Zr", "Zn", "Zn", "Zn", "Zn", "Zr", "Zr", "Zr", "Zr", "Zn", "Zn", "Zn", "Zn"], "cartesian_positions_angstrom": [[-5.357, 0.586, -15.662], [-10.777, 1.891, -15.575], [-5.128, 3.373, -15.558], [-2.484, -0.365, -15.438], [-8.005, 1.313, -15.386], [-10.804, -0.909, -15.246], [-7.972, -1.468, -15.352], [-2.475, 2.38, -15.063], [-4.133, 0.972, -13.548], [-0.821, 3.85, -13.527], [-6.221, 2.547, -13.312], [-7.961, 1.32, -13.244], [-9.747, 0.002, -12.809], [-6.672, -0.221, -12.867], [-9.191, 2.823, -12.615], [-1.448, 1.034, -12.58], [-3.559, 3.686, -12.563], [-10.974, -2.677, -10.908], [-3.129, -0.116, -10.841], [-1.645, 2.502, -10.865], [-4.728, 2.816, -10.758], [-8.012, 2.831, -10.716], [-6.395, 0.022, -10.74], [-9.568, 0.058, -10.697], [-1.437, 4.457, -10.17], [-6.372, 1.906, -10.172], [-3.27, 1.73, -10.081], [-11.06, -0.944, -10.052], [-4.832, -0.906, -10.046], [-7.988, -0.879, -10.025], [-9.481, 1.827, -9.955], [-6.375, 1.864, -8.184], [-3.194, 1.81, -8.143], [0.002, 1.834, -8.121], [-4.78, -0.905, -8.125], [-1.575, 4.58, -8.082], [-7.969, -0.898, -8.098], [-9.565, 1.851, -8.061], [-4.792, 2.761, -7.483], [-6.374, 0.04, -7.472], [-7.936, 2.781, -7.452], [-3.192, -0.012, -7.442], [-1.606, 2.72, -7.44], [-9.56, -0.003, -7.424], [-11.15, -2.755, -7.408], [-9.567, -0.0, -5.502], [-6.374, 0.01, -5.53], [-7.963, 2.765, -5.518], [-3.189, -0.003, -5.516], [-4.78, 2.762, -5.539], [0.002, 0.003, -5.495], [-1.598, 2.751, -5.516], [0.0, 1.844, -4.847], [-7.961, -0.916, -4.86], [-9.553, 1.845, -4.854], [-4.788, -0.922, -4.865], [-6.37, 1.844, -4.86], [-1.597, 4.598, -4.859], [-3.197, 1.839, -4.859], [0.0, 1.841, -2.917], [-7.971, -0.92, -2.917], [-9.565, 1.841, -2.917], [-4.783, -0.92, -2.917], [-6.377, 1.841, -2.917], [-1.594, 4.602, -2.917], [-3.188, 1.841, -2.917], [-9.565, 0.0, -2.277], [-6.377, 0.0, -2.277], [-7.971, 2.761, -2.277], [-3.188, 0.0, -2.277], [-4.783, 2.761, -2.277], [0.0, 0.0, -2.277], [-1.594, 2.761, -2.277], [-9.565, 0.0, -0.32], [-6.377, 0.0, -0.32], [-7.971, 2.761, -0.32], [-3.188, 0.0, -0.32], [-4.783, 2.761, -0.32], [0.0, 0.0, -0.32], [-1.594, 2.761, -0.32], [0.0, 1.841, 0.32], [-7.971, -0.92, 0.32], [-9.565, 1.841, 0.32], [-4.783, -0.92, 0.32], [-6.377, 1.841, 0.32], [-1.594, 4.602, 0.32], [-3.188, 1.841, 0.32], [0.0, 1.841, 2.277], [-7.971, -0.92, 2.277], [-9.565, 1.841, 2.277], [-4.783, -0.92, 2.277], [-6.377, 1.841, 2.277], [-1.594, 4.602, 2.277], [-3.188, 1.841, 2.277], [-9.565, 0.0, 2.917], [-6.377, 0.0, 2.917], [-7.971, 2.761, 2.917], [-3.188, 0.0, 2.917], [-4.783, 2.761, 2.917], [0.0, 0.0, 2.917], [-1.594, 2.761, 2.917], [-9.558, -0.028, 4.883], [-6.387, -0.07, 4.833], [-7.985, 2.728, 4.888], [-3.174, 0.03, 4.91], [-4.774, 2.771, 4.895], [-0.027, 0.03, 4.87], [-1.596, 2.79, 4.904], [-0.011, 1.869, 5.513], [-7.973, -0.98, 5.513], [-9.598, 1.83, 5.573], [-4.768, -0.893, 5.471], [-6.39, 1.798, 5.524], [-1.586, 4.623, 5.537], [-3.177, 1.873, 5.534], [-6.403, 0.538, 7.583], [-4.822, 2.929, 7.924], [-7.927, -0.764, 7.596], [-1.48, 4.681, 7.549], [-10.835, -2.782, 7.791], [-3.183, 1.966, 7.554], [-9.526, 0.381, 7.771], [0.062, 1.928, 7.575], [-4.768, -0.73, 7.543], [-3.049, 0.098, 8.179], [-6.216, 2.071, 8.946], [-9.455, 1.948, 9.004], [-1.554, 2.876, 8.314], [-7.826, 3.225, 8.857], [-5.052, 1.003, 10.409], [-3.114, 0.218, 10.158], [-8.061, 3.717, 10.735], [-1.862, 2.975, 10.269], [-9.411, 2.162, 11.039], [-1.544, 1.215, 11.229], [-3.464, 3.936, 11.495], [-4.996, 2.465, 11.756], [-5.283, -0.29, 11.957], [-9.595, -0.723, 11.748], [-0.674, 3.9, 11.91], [-6.666, 3.732, 12.24], [-4.974, 1.196, 13.533], [-10.697, -2.55, 13.927], [-2.36, 0.152, 13.837], [-10.437, 0.252, 13.888], [-8.009, 1.616, 13.833], [-2.04, 2.876, 14.206], [-8.235, -0.958, 14.342], [-4.574, 3.961, 14.351], [-6.546, 3.012, 16.006], [-3.468, -0.313, 16.424], [-9.253, 0.657, 16.378], [-0.827, 1.546, 16.484], [-6.326, 0.259, 16.166], [-3.805, 2.382, 16.32], [-9.274, -2.122, 16.416], [-0.767, 4.324, 16.328], [-5.024, 1.238, 18.642], [-2.316, 3.169, 18.682], [-7.845, -0.872, 18.604], [-10.599, 2.599, 18.702], [-5.078, 3.98, 18.408], [-2.205, 0.432, 18.883], [-7.773, 1.904, 18.521], [-10.66, -0.162, 18.856]]}, "structure_relaxed_in_r2scan": {"lattice_angstrom": [[0.0, 5.523, 0.0], [-11.159, -2.761, 0.0], [-1.426, -0.284, 35.962]], "species": ["Zn", "Zn", "Zr", "Zr", "Zr", "Zr", "Zn", "Zn", "Zn", "Ga", "Zn", "N", "Zn", "Zr", "Zr", "Zr", "Zr", "N", "N", "N", "N", "N", "N", "N", "Zr", "Ga", "Ga", "Ga", "Ga", "Ga", "Ga", "N", "N", "N", "N", "N", "N", "N", "Ga", "Ga", "Ga", "Ga", "Ga", "Ga", "Ga", "N", "N", "N", "N", "N", "N", "N", "Ga", "Ga", "Ga", "Ga", "Ga", "Ga", "Ga", "N", "N", "N", "N", "N", "N", "N", "Ga", "Ga", "Ga", "Ga", "Ga", "Ga", "Ga", "N", "N", "N", "N", "N", "N", "N", "Ga", "Ga", "Ga", "Ga", "Ga", "Ga", "Ga", "N", "N", "N", "N", "N", "N", "N", "Ga", "Ga", "Ga", "Ga", "Ga", "Ga", "Ga", "N", "N", "N", "N", "N", "N", "N", "Ga", "Ga", "Ga", "Ga", "Ga", "Ga", "Ga", "Ga", "Ga", "N", "N", "Ga", "N", "Ga", "N", "N", "Ga", "N", "N", "Ga", "Ga", "Zr", "N", "N", "N", "Zr", "Zr", "Zr", "N", "N", "Zn", "Zn", "Zr", "Zr", "Zr", "Zn", "Zn", "Zn", "Zr", "Ga", "Zn", "Zr", "Zr", "Zr", "Zr", "Zn", "Zn", "Zn", "Zn", "Zr", "Zr", "Zr", "Zr", "Zn", "Zn", "Zn", "Zn"], "cartesian_positions_angstrom": [[-5.27, 0.796, -15.762], [-10.675, 1.856, -15.642], [-5.069, 3.61, -15.381], [-2.392, -0.359, -15.424], [-7.929, 1.372, -15.414], [-10.904, -0.959, -15.221], [-8.082, -1.455, -15.465], [-2.51, 2.406, -14.946], [-4.146, 0.805, -13.562], [-0.708, 3.948, -13.533], [-6.176, 2.38, -13.357], [-7.961, 1.242, -13.26], [-9.782, -0.029, -12.782], [-6.764, -0.356, -12.836], [-9.212, 2.791, -12.656], [-1.436, 1.055, -12.587], [-3.511, 3.624, -12.52], [-10.954, -2.652, -10.902], [-3.145, -0.124, -10.786], [-1.656, 2.508, -10.85], [-4.738, 2.806, -10.738], [-8.012, 2.828, -10.718], [-6.411, 0.008, -10.731], [-9.582, 0.08, -10.663], [-1.422, 4.468, -10.222], [-6.38, 1.897, -10.196], [-3.273, 1.722, -10.09], [-11.078, -0.93, -10.049], [-4.835, -0.908, -10.059], [-8.012, -0.884, -10.034], [-9.491, 1.853, -9.962], [-6.385, 1.857, -8.174], [-3.199, 1.811, -8.126], [-0.008, 1.833, -8.095], [-4.788, -0.908, -8.112], [-1.582, 4.582, -8.091], [-7.977, -0.902, -8.084], [-9.571, 1.854, -8.045], [-4.798, 2.757, -7.497], [-6.38, 0.033, -7.479], [-7.945, 2.777, -7.459], [-3.194, -0.015, -7.456], [-1.614, 2.73, -7.45], [-9.569, -0.002, -7.434], [-11.163, -2.757, -7.415], [-9.571, -0.0, -5.496], [-6.377, 0.009, -5.522], [-7.966, 2.764, -5.51], [-3.191, -0.005, -5.511], [-4.785, 2.762, -5.534], [-0.004, 0.0, -5.487], [-1.602, 2.754, -5.509], [-0.005, 1.843, -4.854], [-7.966, -0.917, -4.865], [-9.559, 1.844, -4.86], [-4.79, -0.923, -4.872], [-6.373, 1.843, -4.866], [-1.602, 4.597, -4.86], [-3.2, 1.838, -4.866], [0.0, 1.841, -2.917], [-7.971, -0.92, -2.917], [-9.565, 1.841, -2.917], [-4.783, -0.92, -2.917], [-6.377, 1.841, -2.917], [-1.594, 4.602, -2.917], [-3.188, 1.841, -2.917], [-9.565, 0.0, -2.277], [-6.377, 0.0, -2.277], [-7.971, 2.761, -2.277], [-3.188, 0.0, -2.277], [-4.783, 2.761, -2.277], [0.0, 0.0, -2.277], [-1.594, 2.761, -2.277], [-9.565, 0.0, -0.32], [-6.377, 0.0, -0.32], [-7.971, 2.761, -0.32], [-3.188, 0.0, -0.32], [-4.783, 2.761, -0.32], [0.0, 0.0, -0.32], [-1.594, 2.761, -0.32], [0.0, 1.841, 0.32], [-7.971, -0.92, 0.32], [-9.565, 1.841, 0.32], [-4.783, -0.92, 0.32], [-6.377, 1.841, 0.32], [-1.594, 4.602, 0.32], [-3.188, 1.841, 0.32], [0.0, 1.841, 2.277], [-7.971, -0.92, 2.277], [-9.565, 1.841, 2.277], [-4.783, -0.92, 2.277], [-6.377, 1.841, 2.277], [-1.594, 4.602, 2.277], [-3.188, 1.841, 2.277], [-9.565, 0.0, 2.917], [-6.377, 0.0, 2.917], [-7.971, 2.761, 2.917], [-3.188, 0.0, 2.917], [-4.783, 2.761, 2.917], [0.0, 0.0, 2.917], [-1.594, 2.761, 2.917], [-9.551, 0.0, 4.867], [-6.388, -0.005, 4.868], [-7.961, 2.738, 4.884], [-3.178, 0.007, 4.859], [-4.787, 2.76, 4.852], [0.03, 0.005, 4.869], [-1.577, 2.775, 4.85], [0.016, 1.85, 5.515], [-7.981, -0.947, 5.525], [-9.557, 1.823, 5.566], [-4.788, -0.92, 5.476], [-6.357, 1.828, 5.539], [-1.564, 4.619, 5.492], [-3.178, 1.866, 5.471], [-6.456, -0.095, 8.136], [-4.709, 2.848, 8.18], [-8.004, -1.008, 7.477], [-1.565, 4.646, 7.441], [-11.13, -2.712, 8.225], [-3.16, 1.894, 7.393], [-9.57, -0.065, 8.269], [0.001, 1.88, 7.447], [-4.782, -0.893, 7.406], [-3.179, 0.051, 7.957], [-6.316, 1.812, 7.515], [-9.558, 1.801, 7.541], [-1.584, 2.823, 8.06], [-7.93, 2.675, 8.172], [-5.189, 1.001, 10.332], [-3.316, 0.138, 9.932], [-7.812, 2.407, 10.126], [-1.831, 2.898, 10.035], [-8.883, 1.012, 11.212], [-1.487, 0.959, 10.585], [-3.59, 3.773, 10.932], [-4.972, 2.354, 12.008], [-5.42, -0.46, 11.729], [-9.727, -1.696, 10.487], [-0.679, 3.705, 11.507], [-6.869, 3.54, 11.655], [-5.7, 0.808, 13.373], [-10.772, -2.349, 13.165], [-2.351, -0.402, 13.206], [-10.661, 0.364, 13.605], [-8.221, 2.06, 13.714], [-2.217, 2.332, 13.626], [-8.255, -0.679, 13.66], [-4.681, 3.65, 13.678], [-6.639, 3.362, 15.658], [-3.649, -0.358, 15.754], [-9.285, 0.678, 15.946], [-1.001, 1.675, 15.986], [-6.415, 0.546, 16.197], [-3.99, 2.333, 15.822], [-9.416, -2.093, 15.718], [-0.885, 4.41, 15.462], [-5.019, 1.609, 18.338], [-2.426, 3.387, 18.126], [-8.089, -0.861, 18.166], [-10.814, 2.574, 18.023], [-5.22, 4.348, 18.032], [-2.403, 0.598, 18.31], [-7.828, 1.939, 18.136], [-10.87, -0.189, 18.491]]}}, {"contact_face": "(111)", "contact_strains_percent": [3.6, 3.6], "area_angstrom2": 61.6, "formula": "Ga57N63Zn19Zr22", "electron_barrier_eV": 0.09, "hole_barrier_eV": 3.07, "interface_energy_J_per_m2": 0.23, "rough_electron_barrier_at_the_opposite_face_eV": 1.15, "depth_of_the_deepest_atom_whose_bonding_differs_from_the_bulks_angstrom": 5.4, "k_mesh": [4, 4, 1], "largest_force_eV_per_angstrom": 0.037, "relaxation_settled": true, "thickest_mixed_layer_angstrom": 2.3, "contact_atoms": 41, "contact_atoms_over_3.6_angstrom_from_the_semiconductors": 18, "structure_from_the_learned_potential": {"lattice_angstrom": [[-1.594, 8.284, 0.0], [-6.377, -5.523, 0.0], [-0.067, 2.218, 35.386]], "species": ["Zr", "Zr", "Zr", "Zn", "Zn", "N", "Zr", "Zr", "Zr", "Zn", "Zn", "Ga", "Zn", "N", "N", "N", "N", "N", "N", "N", "Ga", "Ga", "Ga", "Ga", "Ga", "Ga", "Ga", "N", "N", "N", "N", "N", "N", "N", "Ga", "Ga", "Ga", "Ga", "Ga", "Ga", "Ga", "N", "N", "N", "N", "N", "N", "N", "Ga", "Ga", "Ga", "Ga", "Ga", "Ga", "Ga", "N", "N", "N", "N", "N", "N", "N", "Ga", "Ga", "Ga", "Ga", "Ga", "Ga", "Ga", "N", "N", "N", "N", "N", "N", "N", "Ga", "Ga", "Ga", "Ga", "Ga", "Ga", "Ga", "N", "N", "N", "N", "N", "N", "N", "Ga", "Ga", "Ga", "Ga", "Ga", "Ga", "Ga", "N", "N", "N", "N", "N", "N", "N", "Ga", "Ga", "Ga", "Ga", "Ga", "Ga", "Ga", "Ga", "Ga", "Ga", "N", "N", "Ga", "N", "N", "N", "Ga", "N", "N", "Ga", "Ga", "Zr", "Zr", "Zr", "N", "N", "N", "N", "Zr", "N", "Zn", "Zn", "Zr", "Zr", "N", "Zr", "Zn", "Zn", "Zn", "Zr", "Zr", "Zr", "Zn", "Zn", "Zn", "Zr", "Zr", "Zr", "Zn", "Zn", "Zn", "Zr", "Zr", "Zr", "Zn", "Zn", "Zn"], "cartesian_positions_angstrom": [[-3.336, 1.484, -15.475], [-5.348, -3.682, -15.032], [-1.753, 6.292, -14.781], [-4.208, 4.804, -14.31], [-5.46, -0.852, -14.485], [-3.164, 1.652, -13.334], [-1.523, 2.897, -12.962], [-3.074, -0.374, -12.851], [-5.048, 2.525, -12.91], [-0.058, 0.019, -12.734], [-4.85, -2.937, -12.582], [-6.577, 0.158, -12.537], [-2.862, 5.557, -12.458], [-1.578, 2.774, -10.814], [-4.801, 2.758, -10.806], [-3.176, -0.037, -10.771], [-0.003, 0.019, -10.671], [-4.768, -2.752, -10.644], [-6.383, 0.004, -10.603], [-3.179, 5.518, -10.557], [-3.182, 1.836, -10.142], [-6.37, -3.684, -10.058], [-4.782, 4.598, -10.05], [-4.78, -0.928, -10.031], [-1.557, -0.913, -10.009], [-6.402, 1.864, -10.02], [-1.591, 4.579, -9.992], [-3.185, 1.843, -8.179], [-6.383, -3.672, -8.111], [-4.772, -0.914, -8.098], [-4.785, 4.59, -8.104], [-1.592, -0.909, -8.079], [-6.371, 1.847, -8.091], [-1.588, 4.589, -8.07], [-4.781, -2.762, -7.46], [-3.186, 0.015, -7.463], [-4.769, 2.758, -7.464], [-3.193, 5.522, -7.456], [-1.6, 2.749, -7.456], [-6.37, 0.001, -7.447], [-6.372, -5.509, -7.447], [-4.782, -2.761, -5.513], [-6.376, 0.0, -5.505], [-3.188, 0.006, -5.517], [-4.775, 2.757, -5.518], [0.004, 0.003, -5.506], [-1.598, 2.755, -5.512], [-3.19, 5.524, -5.509], [-6.375, -3.679, -4.866], [-1.596, 4.601, -4.869], [-4.78, -0.919, -4.868], [-6.372, 1.842, -4.867], [-1.593, -0.918, -4.869], [-3.187, 1.84, -4.861], [-4.781, 4.601, -4.869], [-6.377, -3.682, -2.917], [-1.594, 4.602, -2.917], [-4.783, -0.92, -2.917], [-6.377, 1.841, -2.917], [-1.594, -0.92, -2.917], [-3.188, 1.841, -2.917], [-4.783, 4.602, -2.917], [-4.783, -2.761, -2.277], [-6.377, 0.0, -2.277], [-3.188, 0.0, -2.277], [-4.783, 2.761, -2.277], [0.0, 0.0, -2.277], [-1.594, 2.761, -2.277], [-3.188, 5.522, -2.277], [-4.783, -2.761, -0.32], [-6.377, 0.0, -0.32], [-3.188, 0.0, -0.32], [-4.783, 2.761, -0.32], [0.0, 0.0, -0.32], [-1.594, 2.761, -0.32], [-3.188, 5.522, -0.32], [-6.377, -3.682, 0.32], [-1.594, 4.602, 0.32], [-4.783, -0.92, 0.32], [-6.377, 1.841, 0.32], [-1.594, -0.92, 0.32], [-3.188, 1.841, 0.32], [-4.783, 4.602, 0.32], [-6.377, -3.682, 2.277], [-1.594, 4.602, 2.277], [-4.783, -0.92, 2.277], [-6.377, 1.841, 2.277], [-1.594, -0.92, 2.277], [-3.188, 1.841, 2.277], [-4.783, 4.602, 2.277], [-4.783, -2.761, 2.917], [-6.377, 0.0, 2.917], [-3.188, 0.0, 2.917], [-4.783, 2.761, 2.917], [0.0, 0.0, 2.917], [-1.594, 2.761, 2.917], [-3.188, 5.522, 2.917], [-4.829, -2.724, 4.855], [-6.395, 0.006, 4.924], [-3.146, -0.032, 4.877], [-4.774, 2.745, 4.837], [0.014, 0.012, 4.94], [-1.609, 2.753, 4.931], [-3.196, 5.516, 4.93], [-6.383, -3.657, 5.553], [-1.609, 4.589, 5.302], [-4.766, -0.881, 5.492], [-6.336, 1.854, 5.527], [-1.546, -0.944, 5.587], [-3.205, 1.84, 5.641], [-4.831, 4.594, 5.534], [-4.364, -2.732, 7.658], [-7.673, 2.825, 8.114], [-3.005, 0.39, 7.694], [-6.158, 1.878, 7.495], [-4.637, -0.797, 7.513], [-4.543, 3.211, 7.678], [-6.194, -3.57, 7.562], [-1.424, -0.873, 7.667], [-2.533, 1.501, 9.23], [-6.157, 0.114, 8.36], [-1.49, 4.653, 8.549], [-4.777, 4.882, 9.084], [-1.183, 2.761, 8.684], [-3.091, 5.827, 8.859], [-4.665, -3.558, 10.581], [-1.245, 0.396, 10.649], [-4.123, 1.355, 10.536], [-7.155, 3.0, 10.04], [-5.943, 0.306, 10.445], [-0.492, 2.616, 10.776], [-2.561, 6.427, 10.76], [-1.27, 4.711, 10.902], [-3.206, -0.107, 11.592], [-5.052, -0.828, 12.192], [-4.215, 3.481, 12.158], [-6.798, 1.955, 11.971], [-2.141, -1.706, 12.606], [-0.687, 0.145, 12.731], [-0.545, 2.343, 12.952], [-4.235, -3.703, 13.683], [-3.502, 1.075, 13.492], [-1.088, 5.369, 13.767], [-3.125, 3.659, 14.586], [-5.044, -1.114, 14.916], [-0.351, -0.202, 14.853], [-0.757, 2.586, 15.684], [-2.411, -2.051, 15.528], [-5.577, 1.774, 15.132], [-4.54, -3.857, 16.506], [-1.305, 5.378, 16.646], [-2.935, 0.787, 16.437], [-3.499, 3.604, 17.233], [-5.065, -1.1, 17.626], [-0.255, -0.163, 17.72], [-0.92, 2.567, 18.355], [-2.438, -1.902, 18.346], [-5.516, 1.68, 18.097], [-4.514, -3.916, 19.325], [-1.301, 5.705, 19.477], [-3.078, 0.778, 19.505]]}, "structure_relaxed_in_r2scan": {"lattice_angstrom": [[-1.594, 8.284, 0.0], [-6.377, -5.523, 0.0], [0.121, 2.197, 35.402]], "species": ["Zr", "Zr", "Zr", "Zn", "Zn", "N", "Zr", "Zr", "Zr", "Zn", "Zn", "Ga", "Zn", "N", "N", "N", "N", "N", "N", "N", "Ga", "Ga", "Ga", "Ga", "Ga", "Ga", "Ga", "N", "N", "N", "N", "N", "N", "N", "Ga", "Ga", "Ga", "Ga", "Ga", "Ga", "Ga", "N", "N", "N", "N", "N", "N", "N", "Ga", "Ga", "Ga", "Ga", "Ga", "Ga", "Ga", "N", "N", "N", "N", "N", "N", "N", "Ga", "Ga", "Ga", "Ga", "Ga", "Ga", "Ga", "N", "N", "N", "N", "N", "N", "N", "Ga", "Ga", "Ga", "Ga", "Ga", "Ga", "Ga", "N", "N", "N", "N", "N", "N", "N", "Ga", "Ga", "Ga", "Ga", "Ga", "Ga", "Ga", "N", "N", "N", "N", "N", "N", "N", "Ga", "Ga", "Ga", "Ga", "Ga", "Ga", "Ga", "Ga", "Ga", "Ga", "N", "N", "Ga", "N", "N", "N", "Ga", "N", "N", "Ga", "Ga", "Zr", "Zr", "Zr", "N", "N", "N", "N", "Zr", "N", "Zn", "Zn", "Zr", "Zr", "N", "Zr", "Zn", "Zn", "Zn", "Zr", "Zr", "Zr", "Zn", "Zn", "Zn", "Zr", "Zr", "Zr", "Zn", "Zn", "Zn", "Zr", "Zr", "Zr", "Zn", "Zn", "Zn"], "cartesian_positions_angstrom": [[-3.451, 1.543, -15.528], [-5.417, -3.761, -14.981], [-1.81, 6.334, -14.794], [-4.255, 4.842, -14.286], [-5.523, -0.963, -14.431], [-3.221, 1.668, -13.391], [-1.591, 2.91, -13.012], [-3.044, -0.359, -12.945], [-5.067, 2.545, -12.865], [-0.058, 0.064, -12.696], [-4.851, -2.95, -12.57], [-6.611, 0.21, -12.543], [-2.88, 5.62, -12.446], [-1.583, 2.776, -10.829], [-4.801, 2.752, -10.772], [-3.178, -0.039, -10.807], [-0.002, 0.017, -10.629], [-4.772, -2.755, -10.621], [-6.395, 0.004, -10.606], [-3.175, 5.516, -10.538], [-3.174, 1.822, -10.153], [-6.38, -3.677, -10.068], [-4.782, 4.601, -10.05], [-4.779, -0.922, -10.067], [-1.573, -0.91, -10.026], [-6.409, 1.858, -10.014], [-1.593, 4.573, -10.001], [-3.184, 1.839, -8.165], [-6.388, -3.669, -8.095], [-4.772, -0.911, -8.101], [-4.786, 4.587, -8.085], [-1.599, -0.91, -8.069], [-6.371, 1.844, -8.069], [-1.589, 4.585, -8.058], [-4.784, -2.759, -7.475], [-3.19, 0.011, -7.466], [-4.769, 2.755, -7.466], [-3.194, 5.521, -7.466], [-1.602, 2.747, -7.456], [-6.368, -0.004, -7.456], [-6.377, -5.509, -7.46], [-4.782, -2.76, -5.51], [-6.376, -0.002, -5.5], [-3.19, 0.006, -5.507], [-4.775, 2.757, -5.507], [0.003, 0.002, -5.501], [-1.6, 2.755, -5.501], [-3.189, 5.524, -5.505], [-6.375, -3.68, -4.874], [-1.596, 4.601, -4.876], [-4.781, -0.921, -4.874], [-6.374, 1.841, -4.876], [-1.594, -0.918, -4.877], [-3.189, 1.839, -4.866], [-4.783, 4.602, -4.878], [-6.377, -3.682, -2.917], [-1.594, 4.602, -2.917], [-4.783, -0.92, -2.917], [-6.377, 1.841, -2.917], [-1.594, -0.92, -2.917], [-3.188, 1.841, -2.917], [-4.783, 4.602, -2.917], [-4.783, -2.761, -2.277], [-6.377, 0.0, -2.277], [-3.188, 0.0, -2.277], [-4.783, 2.761, -2.277], [0.0, 0.0, -2.277], [-1.594, 2.761, -2.277], [-3.188, 5.522, -2.277], [-4.783, -2.761, -0.32], [-6.377, 0.0, -0.32], [-3.188, 0.0, -0.32], [-4.783, 2.761, -0.32], [0.0, 0.0, -0.32], [-1.594, 2.761, -0.32], [-3.188, 5.522, -0.32], [-6.377, -3.682, 0.32], [-1.594, 4.602, 0.32], [-4.783, -0.92, 0.32], [-6.377, 1.841, 0.32], [-1.594, -0.92, 0.32], [-3.188, 1.841, 0.32], [-4.783, 4.602, 0.32], [-6.377, -3.682, 2.277], [-1.594, 4.602, 2.277], [-4.783, -0.92, 2.277], [-6.377, 1.841, 2.277], [-1.594, -0.92, 2.277], [-3.188, 1.841, 2.277], [-4.783, 4.602, 2.277], [-4.783, -2.761, 2.917], [-6.377, 0.0, 2.917], [-3.188, 0.0, 2.917], [-4.783, 2.761, 2.917], [0.0, 0.0, 2.917], [-1.594, 2.761, 2.917], [-3.188, 5.522, 2.917], [-4.813, -2.73, 4.85], [-6.399, 0.003, 4.88], [-3.147, -0.046, 4.838], [-4.77, 2.752, 4.863], [0.007, 0.03, 4.896], [-1.607, 2.753, 4.91], [-3.205, 5.509, 4.918], [-6.375, -3.643, 5.563], [-1.614, 4.59, 5.297], [-4.769, -0.879, 5.482], [-6.369, 1.851, 5.51], [-1.541, -0.941, 5.573], [-3.197, 1.803, 5.621], [-4.827, 4.588, 5.63], [-4.38, -2.665, 7.714], [-7.738, 2.861, 8.112], [-3.006, 0.397, 7.673], [-6.309, 1.826, 7.424], [-4.668, -0.742, 7.447], [-4.67, 2.944, 7.963], [-6.187, -3.527, 7.54], [-1.442, -0.832, 7.559], [-2.45, 1.402, 9.232], [-6.208, 0.117, 8.341], [-1.563, 4.668, 8.558], [-4.939, 5.506, 9.289], [-1.179, 2.775, 8.721], [-3.133, 5.959, 8.874], [-4.636, -3.5, 10.626], [-1.227, 0.469, 10.719], [-4.122, 1.424, 10.478], [-7.173, 3.053, 10.005], [-5.929, 0.354, 10.391], [-0.408, 2.712, 10.767], [-2.537, 6.524, 10.746], [-1.279, 4.786, 10.898], [-3.209, -0.04, 11.685], [-5.048, -0.74, 12.175], [-4.134, 3.534, 12.116], [-6.784, 2.022, 11.903], [-2.085, -1.63, 12.603], [-0.63, 0.164, 12.779], [-0.458, 2.416, 12.949], [-4.147, -3.72, 13.695], [-3.458, 1.171, 13.426], [-0.931, 5.455, 13.726], [-2.99, 3.755, 14.496], [-5.004, -1.111, 14.92], [-0.291, -0.176, 14.877], [-0.704, 2.602, 15.724], [-2.356, -2.041, 15.518], [-5.448, 1.855, 15.043], [-4.466, -3.847, 16.509], [-1.208, 5.425, 16.628], [-2.887, 0.813, 16.425], [-3.393, 3.638, 17.18], [-5.002, -1.108, 17.692], [-0.125, -0.13, 17.736], [-0.878, 2.536, 18.428], [-2.293, -1.835, 18.338], [-5.406, 1.692, 18.133], [-4.417, -3.897, 19.276], [-1.117, 5.625, 19.463], [-3.005, 0.766, 19.559]]}}], "notes_on_the_results": {"notes": ["in cells 1 and 2 one or more of the contact's atoms have at least four N neighbours, as in their nitride, which the mixed layer's thickness can miss; the barrier is that of this reacted interface", "in cells 1 and 2 the two interfaces together hold much more N than the semiconductor's formula gives, as the search could add and remove atoms; a real contact with less N to draw on could have another barrier", "at electron barriers under 0.29 eV the Fermi level is inside r²SCAN's own conduction band, whose electrons may hold the barrier up", "in all of its cells the two crystals have mixed, so the interface isn't abrupt: the barrier there is that of the mixed layer found, and not of the contact's own crystal and face, and the interface energy includes the heat of that reaction, as far as this thin cell and short search let it go", "the search could add or remove atoms at the chemical potentials given, as if from a reservoir, and the interface energy includes what that gained; had the two crystals been their only source, with pure elements left over, the same cells would give 0.64 J/m², or less if those elements reacted in turn"]}, "run_times": ["structure search with the learned potential PET-MAD, 2 runs (161 to 165 atoms): 673 to 1,042 s each on 16 vCPUs (AMD EPYC).", "r²SCAN relaxation in our DFT code, 2 runs (161 to 165 atoms): 633 to 1,850 s each on 16 vCPUs (Intel Xeon).", "r²SCAN single point in our DFT code (165 atoms): 1,347 s on 16 vCPUs (Intel Xeon).", "r²SCAN single point in our DFT code (161 atoms): 309 s on 16 vCPUs (Intel Xeon)."]}